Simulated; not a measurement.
{"formula": "SrUO2N", "space_group": "I4/mcm", "property": "effective masses", "method": {"name": "r²SCAN without spin–orbit coupling or phonons, as the bare bands' conductivity masses, averaged over each edge's carriers at 300 K", "program": "The DFT code and BoltzTraP2 26.3.1", "known_error": "We have no test on magnets or on bands as narrow as its holes', whose masses depend strongly on the functional, and whose real carriers often hop as small polarons."}, "notes": ["A carrier's mass is the harmonic mean over directions.", "The distance to the next band is the least at one k-point, among the states within 0.1 eV of the edge.", "The moments are held in their order, which a real crystal may have lost at 300 K. Another order, even of nearly the same energy, can halve or double a heavy mass.", "Values are capped at 50 mₑ. A heavier mass is only rough, and the interpolation's noise can make it far too light.", "In reality an actinide's 5f bands are much changed by spin–orbit coupling and by correlation, which are left out, so the figures for any edge that is made of them are only a rough guide.", "Coordinates of k are in the reciprocal axes of the conventional cell.", "The remaining notes are on the crystal's structure and ground state.", "A partly filled 5f shell has several states in r²SCAN, and a calculation can end in one that is up to 0.1 eV per atom above the lowest, with another gap and another ranking of the magnetic orders.", "The ground state's moments on uranium are the spins alone, without the orbital moments that spin–orbit coupling brings. The real moments on uranium, and their order, may be quite different, or they may vanish.", "r²SCAN puts the filled 5f levels of uranium too high and the empty ones too low, so the real gap may be much wider than r²SCAN's, as it was by 1.5 to 2 eV in our tests of three dioxides.", "With spin–orbit coupling a gap in r²SCAN is usually too narrow, so it needn't be nearer the real one than the gap without.", "r²SCAN can choose the wrong magnetic order, or give one to a crystal that really has none."], "caution": "Some of these results are doubtful; see the notes after them.", "values": {"electron_mass_mₑ": 2.1, "electron_masses_by_direction_mₑ": {"in the ab plane": 1.6, "along c": 5.5}, "electron_density_of_states_mass_mₑ": 3.4, "effective_density_of_conduction_states_at_300_K_per_cm3": 1.6e+20, "conduction_bottom_at": "Γ", "distance_to_the_next_conduction_band_of_its_spin_eV": 0.0, "hole_mass_mₑ": "over 50", "hole_masses_by_direction_mₑ": {"in the ab plane": "over 50", "along c": "over 50"}, "hole_density_of_states_mass_mₑ": "over 50", "valence_top_at": "near k = (0.36, 0.1, 0)", "distance_to_the_next_valence_band_of_its_spin_eV": 0.71}, "structure": {"cell": {"a": 6.018, "c": 8.555}, "sites": [["Sr", "4b", 0, 0.5, 0.25], ["U", "4c", 0, 0, 0], ["O", "8h", 0.1764, 0.6764, 0], ["N", "4a", 0, 0, 0.25]], "relaxed_in": "r²SCAN", "starting_structure": "a calculated one from the Alexandria database"}, "ground_state": {"method": "r²SCAN", "program": "dft", "energy_above_hull_meV_per_atom": 0, "magnetic_order": "antiferromagnetic"}, "notes_on_the_results": {"notes": ["Two bands of one spin meet at the conduction bottom, to within 5 meV.", "The valence band comes within 0.02 eV of its top at Γ too.", "Holes, whose edge lies at a point near k = (0.36, 0.1, 0): 430 mₑ in the ab plane and 580 along c, with a harmonic mean of 470. Their band comes within 0.02 eV of that edge at Γ, where the gap counts as direct. Their density-of-states mass, with all bands and valleys, is 52 mₑ. At the edge's own wavevector, the next band of its spin lies 0.86 eV lower. Among the states within 0.1 eV of the edge, that vertical distance falls to about 0.71 eV.", "The gap of these bands, 1.40 eV, is well under HSE06's, 3.30, so their edges may be other states than the real ones, or have other shapes."]}, "run_times": {"this_property": ["r²SCAN single point with band energies, 5 runs (10 atoms, 6×6×6 k-mesh, spin-polarised): from 8 s (bands at 105 k-points) to 62 s (bands at 320 k-points) on 16 vCPUs, summing to 2.1 min.", "r²SCAN single point with band energies (10 atoms, 6×6×6 k-mesh, bands at 1 k-point, spin-polarised): 23 s on 4 vCPUs (Intel Xeon).", "BoltzTraP2, band interpolation and Boltzmann transport (10 atoms, 14 bands, 303 irreducible k-points): 13 s on 4 vCPUs (AMD EPYC).", "Together these used 36 vCPU-minutes."]}}